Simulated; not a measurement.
{"formula": "BaZn2As2", "space_group": "Pnma", "property": "infrared spectrum", "method": {"name": "r²SCAN, from the harmonic vibrations at Γ and the Born charges", "program": "dft", "known_error": "In our tests of r²SCAN on 200 measured infrared and Raman lines of 41 crystals, half of the frequencies were within 1.6% and nine in ten within 7%, soft ones worst, but no intensity was compared with a measurement."}, "notes": ["By symmetry, the optical modes are 10Ag + 5B1g + 10B2g + 5B3g, seen in Raman spectra alone; 9B1u + 4B2u + 9B3u, seen in infrared spectra alone; and 5Au, seen in neither.", "Only a few kinds of bond are examined in naming a mode's motion, so it may also stretch others.", "The lines are at their harmonic, transverse frequencies. Stability away from Γ wasn't calculated. Intensities are areas, averaged over directions and for a mole of the formula as it's written. A relative one has the largest as 100, and is null where symmetry forbids the line. Brackets give the direction of the field that is absorbed. Only the main shares of the kinetic energy are given."], "caution": "Some of these results are doubtful; see the notes after them.", "values": {"infrared_active_lines": 22, "strongest_line_cm-1": 177, "its_intensity_km_per_mol": 188, "total_intensity_km_per_mol": 1395, "highest_polar_longitudinal_frequency_cm-1": 229, "lines": [{"frequency_cm-1": 50, "symmetry": "Au", "relative_intensity": null, "raman_active": false, "kinetic_energy": "Ba 43%, Zn 32%, As 25%"}, {"frequency_cm-1": 57, "symmetry": "Ag", "relative_intensity": null, "raman_active": true, "kinetic_energy": "Ba 65%, Zn 22%"}, {"frequency_cm-1": 57, "symmetry": "B1u (∥ c)", "relative_intensity": 4, "raman_active": false, "kinetic_energy": "Ba 77%"}, {"frequency_cm-1": 60, "symmetry": "B3g", "relative_intensity": null, "raman_active": true, "kinetic_energy": "Ba 63%, As 20%, Zn 17%"}, {"frequency_cm-1": 62, "symmetry": "Ag", "relative_intensity": null, "raman_active": true, "kinetic_energy": "Ba 81%"}, {"frequency_cm-1": 66, "symmetry": "B1g", "relative_intensity": null, "raman_active": true, "kinetic_energy": "Ba 58%, As 24%, Zn 18%"}, {"frequency_cm-1": 67, "symmetry": "Au", "relative_intensity": null, "raman_active": false, "kinetic_energy": "Zn 50%, As 44%"}, {"frequency_cm-1": 69, "symmetry": "B1g", "relative_intensity": null, "raman_active": true, "kinetic_energy": "As 45%, Zn 35%, Ba 20%"}, {"frequency_cm-1": 70, "symmetry": "B1u (∥ c)", "relative_intensity": 0, "raman_active": false, "kinetic_energy": "Zn 46%, As 45%"}, {"frequency_cm-1": 72, "symmetry": "B2u (∥ b)", "relative_intensity": 4, "raman_active": false, "kinetic_energy": "Zn 54%, As 35%"}, {"frequency_cm-1": 73, "symmetry": "B3g", "relative_intensity": null, "raman_active": true, "kinetic_energy": "As 51%, Zn 49%"}, {"frequency_cm-1": 76, "symmetry": "B2g", "relative_intensity": null, "raman_active": true, "kinetic_energy": "Ba 60%, As 23%, Zn 17%"}, {"frequency_cm-1": 76, "symmetry": "B3u (∥ a)", "relative_intensity": 17, "raman_active": false, "kinetic_energy": "Zn 36%, Ba 32%, As 32%"}, {"frequency_cm-1": 80, "symmetry": "B1g", "relative_intensity": null, "raman_active": true, "kinetic_energy": "Zn 48%, As 32%, Ba 20%"}, {"frequency_cm-1": 81, "symmetry": "B3u (∥ a)", "relative_intensity": 2, "raman_active": false, "kinetic_energy": "Zn 41%, Ba 39%, As 20%"}, {"frequency_cm-1": 87, "symmetry": "Ag", "relative_intensity": null, "raman_active": true, "kinetic_energy": "Zn 57%, As 36%"}, {"frequency_cm-1": 87, "symmetry": "B3u (∥ a)", "relative_intensity": 46, "raman_active": false, "kinetic_energy": "Ba 65%, Zn 18%, As 18%"}, {"frequency_cm-1": 87, "symmetry": "B3g", "relative_intensity": null, "raman_active": true, "kinetic_energy": "Zn 38%, Ba 35%, As 26%"}, {"frequency_cm-1": 88, "symmetry": "Au", "relative_intensity": null, "raman_active": false, "kinetic_energy": "Ba 51%, Zn 31%, As 18%"}, {"frequency_cm-1": 91, "symmetry": "B2g", "relative_intensity": null, "raman_active": true, "kinetic_energy": "Ba 46%, Zn 28%, As 26%"}, {"frequency_cm-1": 91, "symmetry": "B2u (∥ b)", "relative_intensity": 23, "raman_active": false, "kinetic_energy": "Ba 56%, Zn 26%, As 18%"}, {"frequency_cm-1": 95, "symmetry": "B2g", "relative_intensity": null, "raman_active": true, "kinetic_energy": "Ba 63%, As 19%, Zn 17%"}, {"frequency_cm-1": 105, "symmetry": "Ag", "relative_intensity": null, "raman_active": true, "kinetic_energy": "Zn 83%"}, {"frequency_cm-1": 106, "symmetry": "B2g", "relative_intensity": null, "raman_active": true, "kinetic_energy": "Zn 80%, As 15%"}, {"frequency_cm-1": 106, "symmetry": "B1u (∥ c)", "relative_intensity": 42, "raman_active": false, "kinetic_energy": "Ba 62%, As 20%, Zn 18%"}, {"frequency_cm-1": 107, "symmetry": "Ag", "relative_intensity": null, "raman_active": true, "kinetic_energy": "As 55%, Ba 23%, Zn 21%"}, {"frequency_cm-1": 116, "symmetry": "B1u (∥ c)", "relative_intensity": 0, "raman_active": false, "kinetic_energy": "Zn 55%, As 44%"}, {"frequency_cm-1": 121, "symmetry": "B2g", "relative_intensity": null, "raman_active": true, "kinetic_energy": "Zn 58%, As 36%"}, {"frequency_cm-1": 122, "symmetry": "B3u (∥ a)", "relative_intensity": 10, "raman_active": false, "kinetic_energy": "As 49%, Zn 33%, Ba 17%"}, {"frequency_cm-1": 131, "symmetry": "B2g", "relative_intensity": null, "raman_active": true, "kinetic_energy": "Zn 49%, As 37%"}, {"frequency_cm-1": 138, "symmetry": "B3u (∥ a)", "relative_intensity": 23, "raman_active": false, "kinetic_energy": "As 56%, Zn 44%"}, {"frequency_cm-1": 142, "symmetry": "B1u (∥ c)", "relative_intensity": 27, "raman_active": false, "kinetic_energy": "Zn 56%, As 36%"}, {"frequency_cm-1": 153, "symmetry": "B2g", "relative_intensity": null, "raman_active": true, "kinetic_energy": "Zn 62%, As 38%", "motion": "stretches Zn–As"}, {"frequency_cm-1": 154, "symmetry": "Ag", "relative_intensity": null, "raman_active": true, "kinetic_energy": "Zn 63%, As 29%", "motion": "stretches Zn–As"}, {"frequency_cm-1": 161, "symmetry": "B1u (∥ c)", "relative_intensity": 47, "raman_active": false, "kinetic_energy": "Zn 58%, As 40%", "motion": "stretches Zn–As"}, {"frequency_cm-1": 161, "symmetry": "B3u (∥ a)", "relative_intensity": 47, "raman_active": false, "kinetic_energy": "Zn 79%"}, {"frequency_cm-1": 166, "symmetry": "Ag", "relative_intensity": null, "raman_active": true, "kinetic_energy": "Zn 49%, As 43%"}, {"frequency_cm-1": 169, "symmetry": "B1u (∥ c)", "relative_intensity": 88, "raman_active": false, "kinetic_energy": "As 62%, Zn 34%", "motion": "stretches Zn–As"}, {"frequency_cm-1": 172, "symmetry": "B2g", "relative_intensity": null, "raman_active": true, "kinetic_energy": "As 86%"}, {"frequency_cm-1": 175, "symmetry": "Ag", "relative_intensity": null, "raman_active": true, "kinetic_energy": "Zn 52%, As 45%"}, {"frequency_cm-1": 176, "symmetry": "Au", "relative_intensity": null, "raman_active": false, "kinetic_energy": "As 58%, Zn 42%", "motion": "stretches Zn–As"}, {"frequency_cm-1": 177, "symmetry": "B3u (∥ a)", "relative_intensity": 14, "raman_active": false, "kinetic_energy": "As 68%, Zn 32%", "motion": "stretches Zn–As"}, {"frequency_cm-1": 177, "symmetry": "B2u (∥ b)", "relative_intensity": 100, "raman_active": false, "kinetic_energy": "As 57%, Zn 43%", "motion": "stretches Zn–As"}, {"frequency_cm-1": 181, "symmetry": "B1g", "relative_intensity": null, "raman_active": true, "kinetic_energy": "Zn 51%, As 48%", "motion": "stretches Zn–As"}, {"frequency_cm-1": 181, "symmetry": "B3g", "relative_intensity": null, "raman_active": true, "kinetic_energy": "As 50%, Zn 50%", "motion": "stretches Zn–As"}, {"frequency_cm-1": 193, "symmetry": "B3u (∥ a)", "relative_intensity": 67, "raman_active": false, "kinetic_energy": "As 53%, Zn 46%", "motion": "stretches Zn–As"}, {"frequency_cm-1": 199, "symmetry": "B1u (∥ c)", "relative_intensity": 45, "raman_active": false, "kinetic_energy": "As 56%, Zn 43%", "motion": "stretches Zn–As"}, {"frequency_cm-1": 199, "symmetry": "Ag", "relative_intensity": null, "raman_active": true, "kinetic_energy": "As 92%", "motion": "stretches Zn–As"}, {"frequency_cm-1": 203, "symmetry": "B1u (∥ c)", "relative_intensity": 39, "raman_active": false, "kinetic_energy": "As 52%, Zn 44%", "motion": "stretches Zn–As"}, {"frequency_cm-1": 205, "symmetry": "B3u (∥ a)", "relative_intensity": 2, "raman_active": false, "kinetic_energy": "As 59%, Zn 40%", "motion": "stretches Zn–As"}, {"frequency_cm-1": 207, "symmetry": "B2u (∥ b)", "relative_intensity": 94, "raman_active": false, "kinetic_energy": "As 54%, Zn 46%", "motion": "stretches Zn–As"}, {"frequency_cm-1": 207, "symmetry": "Au", "relative_intensity": null, "raman_active": false, "kinetic_energy": "As 55%, Zn 44%", "motion": "stretches Zn–As"}, {"frequency_cm-1": 208, "symmetry": "B3g", "relative_intensity": null, "raman_active": true, "kinetic_energy": "As 53%, Zn 47%", "motion": "stretches Zn–As"}, {"frequency_cm-1": 208, "symmetry": "B1g", "relative_intensity": null, "raman_active": true, "kinetic_energy": "As 51%, Zn 48%", "motion": "stretches Zn–As"}, {"frequency_cm-1": 217, "symmetry": "Ag", "relative_intensity": null, "raman_active": true, "kinetic_energy": "As 64%, Zn 36%", "motion": "stretches Zn–As"}, {"frequency_cm-1": 225, "symmetry": "B2g", "relative_intensity": null, "raman_active": true, "kinetic_energy": "As 59%, Zn 38%", "motion": "stretches Zn–As"}, {"frequency_cm-1": 225, "symmetry": "B2g", "relative_intensity": null, "raman_active": true, "kinetic_energy": "As 61%, Zn 37%", "motion": "stretches Zn–As"}]}, "structure": {"cell": {"a": 10.032, "b": 4.246, "c": 10.874}, "sites": [["Ba", "4c", 0.247, 0.25, 0.3262], ["Zn", "4c", 0.048, 0.25, 0.6172], ["Zn", "4c", 0.099, 0.25, 0.0505], ["As", "4c", 0.3504, 0.25, 0.0399], ["As", "4c", 0.4788, 0.25, 0.6595]], "relaxed_in": "r²SCAN", "starting_structure": "a measured one from the Crystallography Open Database"}, "ground_state": {"method": "r²SCAN", "program": "dft", "energy_above_hull_meV_per_atom": 0, "magnetic_order": "none"}, "notes_on_the_results": {"notes": ["The second strongest line, at 207 cm⁻¹, is 94% as strong as the strongest, so a small error could make them change places.", "The Born charges, as means over directions and each element's atoms, are 2.95 for Ba, 1.84 for Zn and −3.32 for As. A line's dipole needn't follow from the mean Born charges, since their principal values run from 1.03 to 2.65 for Zn.", "The remaining notes are on the crystal's structure and ground state.", "Learned potentials relaxed some other structures of this formula and put them higher, and DFT didn't calculate them, so one may still be lower.", "At its size, the gap in r²SCAN is typically 20 to 40% too narrow, by our tests, and can be under half the real one."]}, "run_times": {"this_property": ["r²SCAN DFPT Γ-point phonons, permittivity and Born charges with their ground state (20 atoms, 84 k-points, further k-points of its own for the field's response): 4.3 min on 16 vCPUs (AMD EPYC)."]}}